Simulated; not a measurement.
{"formula": "Sc2TeO6", "space_group": "P321", "property": "electric field gradients and quadrupole couplings", "method": {"name": "r²SCAN", "program": "dft", "known_error": "In our tests on 74 crystals, 83 quadrupole couplings of various elements lay typically 10% from the measured ones, and within 25% four times in five, though small ones can be far off."}, "notes": ["The gradients are for atoms at rest. Vzz is the tensor's principal value of largest size. A coupling is the size of eQVzz/h, for the isotope's tabulated quadrupole moment Q (Stone, IAEA, INDC(NDS)-0833, 2021). A site's number counts its element's sites in the structure's order.", "Spin–orbit coupling is left out, which can move the gradients at and beside Te. In our tests it moved some heavy elements' by next to nothing, and Bi's in Bi₂Se₃ by over half.", "The remaining notes are on the crystal's structure and ground state.", "The gap in r²SCAN is typically 20 to 30% too narrow, by our tests."], "values": {"sites": {"Sc1": {"Vzz_1e21_V_per_m2": -1.65, "asymmetry": 0.42, "Vzz_axis": "at 42° to its shortest bond (to O)", "isotope": "45Sc", "quadrupole_coupling_size_MHz": 8.78, "highest_NQR_line_MHz": 1.85}, "Sc2": {"Vzz_1e21_V_per_m2": -1.49, "asymmetry": 0.49, "Vzz_axis": "at 43° to its shortest bond (to O)", "isotope": "45Sc", "quadrupole_coupling_size_MHz": 7.91, "highest_NQR_line_MHz": 1.65}, "Te1": {"Vzz_1e21_V_per_m2": 1.83, "asymmetry": 0.0}, "Te2": {"Vzz_1e21_V_per_m2": 0.94, "asymmetry": 0.0}, "O1": {"Vzz_1e21_V_per_m2": 9.93, "asymmetry": 0.29, "isotope": "17O", "quadrupole_coupling_size_MHz": 6.15, "highest_NQR_line_MHz": 1.81}, "O2": {"Vzz_1e21_V_per_m2": 10.4, "asymmetry": 0.43, "isotope": "17O", "quadrupole_coupling_size_MHz": 6.42, "highest_NQR_line_MHz": 1.86}, "O3": {"Vzz_1e21_V_per_m2": 10.3, "asymmetry": 0.39, "isotope": "17O", "quadrupole_coupling_size_MHz": 6.4, "highest_NQR_line_MHz": 1.87}}}, "structure": {"cell": {"a": 8.762, "c": 4.81}, "sites": [["Sc", "3e", 0.3709, 0, 0], ["Sc", "3f", 0.7065, 0, 0.5], ["Te", "1a", 0, 0, 0], ["Te", "2d", "1/3", "2/3", 0.4973], ["O", "6g", 0.0903, 0.2098, 0.2192], ["O", "6g", 0.1244, 0.5806, 0.2735], ["O", "6g", 0.2226, 0.4562, 0.7206]], "relaxed_in": "r²SCAN", "starting_structure": "a calculated one from the Materials Project"}, "ground_state": {"method": "r²SCAN", "program": "dft", "energy_above_hull_meV_per_atom": 0, "magnetic_order": "none"}, "run_times": {"this_property": ["r²SCAN single point with electric field gradients (27 atoms, 180 k-points): 10 s on 16 vCPUs (AMD EPYC)."]}}